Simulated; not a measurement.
{"formula": "NaMn2AsO6", "space_group": "R3", "property": "effective masses", "method": {"name": "r²SCAN+U without spin–orbit coupling or phonons, as the bare bands' conductivity masses, averaged over each edge's carriers at 300 K", "program": "The DFT code and BoltzTraP2 26.3.1"}, "notes": ["A carrier's mass is the harmonic mean over directions.", "The distance to the next band is the least at one k-point, among the states within 0.1 eV of the edge.", "A density-of-states mass is that of one band with both spins which would hold as many carriers.", "The moments are held in their order, which a real crystal may have lost at 300 K. Another order, even of nearly the same energy, can halve or double a heavy mass.", "These masses can depend strongly on the U, and with the same U two codes differed by a quarter in one of our tests. Real carriers in such a crystal may hop as small polarons, which are left out.", "Coordinates of k are in the reciprocal axes of the conventional cell.", "The remaining notes are on the crystal's structure and ground state.", "In our tests on oxides, the gap in r²SCAN with a U missed measured ones by 0.5 eV on average, and was about as often too wide as too narrow.", "r²SCAN+U can choose the wrong magnetic order, or give one to a crystal that really has none."], "caution": "Some of these results are doubtful; see the notes after them.", "structure": {"cell": {"a": 4.999, "c": 14.662}, "sites": [["Na", "3a", 0, 0, 0], ["Mn", "3a", 0, 0, 0.2017], ["Mn", "3a", 0, 0, 0.7214], ["As", "3a", 0, 0, 0.5235], ["O", "9b", 0.0366, 0.3388, 0.1248], ["O", "9b", 0.0714, 0.7182, 0.2681]], "relaxed_in": "r²SCAN+U (U = 1.7 eV on Mn)", "starting_structure": "a calculated one from the Alexandria database"}, "values": {"electron_mass_mₑ": 4.0, "electron_masses_by_direction_mₑ": {"in the ab plane": 3.4, "along c": 5.7}, "electron_density_of_states_mass_mₑ": 7.8, "effective_density_of_conduction_states_at_300_K_per_cm3": 5.5e+20, "conduction_bottom_at": "near k = (0.24, 0.29, 0.89)", "distance_to_the_next_conduction_band_of_its_spin_eV": 0.35, "distance_to_the_conduction_bottom_of_the_other_spin_eV": 0.67, "hole_mass_mₑ": 1.5, "hole_masses_by_direction_mₑ": {"in the ab plane": 1.8, "along c": 1.2}, "hole_density_of_states_mass_mₑ": 2.9, "effective_density_of_valence_states_at_300_K_per_cm3": 1.3e+20, "valence_top_at": "zone-boundary point k = (0.5, 0, 0.5)", "distance_to_the_next_valence_band_of_its_spin_eV": 0.35, "distance_to_the_valence_top_of_the_other_spin_eV": 1.7}, "ground_state": {"method": "r²SCAN+U", "program": "dft", "energy_above_hull_meV_per_atom": 45, "magnetic_order": "ferromagnetic"}, "notes_on_the_results": {"notes": ["The gap of these bands, 1.28 eV, is well under HSE06's, 2.17, but HSE06 can overstate the gaps of such compounds, so either may be the nearer.", "The remaining notes are on the crystal's structure and ground state.", "The gap depends on the magnetic order: on the k-points of the final runs in r²SCAN+U, an order with opposed spins at +0.6 meV per Mn has a gap about 0.4 eV wider than the given order's."], "on_the_method": {"known_error": "We have no test on magnets or on bands as narrow as its electrons', whose masses depend strongly on the functional and the U, and whose real carriers often hop as small polarons."}}, "run_times": {"this_property": ["r²SCAN+U single point with band energies, 6 runs (10 atoms, 8×8×8 k-mesh, spin-polarised): from 13 s (bands at 1 k-point) to 55 s (bands at 320 k-points) on 16 vCPUs, summing to 2.4 min.", "BoltzTraP2, band interpolation and Boltzmann transport (10 atoms, 4 bands, 619 irreducible k-points): 9 s on 4 vCPUs (AMD EPYC).", "Together these used 39 vCPU-minutes."]}}